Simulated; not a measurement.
{"formula": "MgIr2Ga2", "space_group": "P4/mbm", "property": "electric field gradients and quadrupole couplings", "method": {"name": "r²SCAN", "program": "dft", "known_error": "These runs use's own PAW data, which differ from the ground state's."}, "notes": ["The gradients are for atoms at rest. Vzz is the tensor's principal value of largest size. A coupling is the size of eQVzz/h, for the isotope's tabulated quadrupole moment Q (Stone, IAEA, INDC(NDS)-0833, 2021).", "Spin–orbit coupling is left out, which can move the gradients at and beside Ir. In our tests it moved some heavy elements' by next to nothing, and Bi's in Bi₂Se₃ by over half."], "caution": "Some of these results are doubtful; see the notes after them.", "structure": {"cell": {"a": 7.205, "c": 2.943}, "sites": [["Mg", "2a", 0, 0, 0], ["Ir", "4g", 0.1483, 0.6483, 0], ["Ga", "4h", 0.3505, 0.8505, 0.5]], "relaxed_in": "r²SCAN", "starting_structure": "a calculated one from the Alexandria database"}, "values": {"sites": {"Mg": {"Vzz_1e21_V_per_m2": 3.89, "asymmetry": 0.0, "isotope": "25Mg", "quadrupole_coupling_size_MHz": 18.7, "highest_NQR_line_MHz": 5.62}, "Ir": {"Vzz_1e21_V_per_m2": 15.4, "asymmetry": 0.86, "Vzz_axis": "at right angles to c", "isotope": "191Ir", "quadrupole_coupling_size_MHz": 304, "highest_NQR_line_MHz": 170}, "Ga": {"Vzz_1e21_V_per_m2": -5.67, "asymmetry": 0.47, "isotope": "69Ga", "quadrupole_coupling_size_MHz": 23.5, "highest_NQR_line_MHz": 12.2}}}, "ground_state": {"method": "r²SCAN", "program": "dft", "energy_above_hull_meV_per_atom": 33, "magnetic_order": "none"}, "notes_on_the_results": {"notes": ["By Löwdin's projections in the DFT code, Ir's d orbitals hold 8.27 electrons, and dxy + dx²−y² − (dxz + dyz)/2 − dz² is −0.24, with z along the axis of Vzz. These counts move charge from anions to cations, so they compare only between sites with like neighbours, and to about 0.03 electron. A positive imbalance makes Vzz more positive, but uneven p orbitals, which aren't counted, often outweigh it.", "The gradient at Ir is less sure than the known error says.", "At Mg and Ga, a coarser mesh of k-points may change the gradient by up to a quarter, or by 0.04 × 10²¹ V/m² where it is small.", "Where the asymmetry is near 1, Vzz's sign and axis say little.", "The remaining notes are on the crystal's structure and ground state.", "Another structure of this formula, one from OQMD in space group P4/mbm too but with its atoms arranged differently, lies 17 meV per atom below the crystal."]}, "run_times": {"this_property": ["r²SCAN single point with electric field gradients (10 atoms, 2,432 k-points): 77 s on 4 vCPUs (Intel Xeon).", "r²SCAN single point with electric field gradients on a coarser k-mesh as a check (10 atoms, 1,274 k-points): 26 s on 4 vCPUs (Intel Xeon).", "r²SCAN single point (10 atoms, 550 k-points): 25 s on 4 vCPUs (AMD EPYC).", "Together these used 8.5 vCPU-minutes."]}}